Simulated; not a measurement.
{"formula": "Cu2HgSnTe2Se2", "space_group": "C2", "property": "plasma frequency and Fermi velocity", "method": {"name": "r²SCAN+rVV10", "program": "The DFT code and BoltzTraP2 26.3.1", "known_error": "In our tests on 28 metals, its plasma frequencies missed the measured ones by 13% in the median and were mostly too high, most of all in the magnets Fe and FeSn, at 1.7 and 2.6 times the measured."}, "notes": ["The remaining notes are on the crystal's structure and ground state.", "r²SCAN+rVV10 puts Cu's and Ag's filled d levels too high, so such a compound's gap is typically 0.6 to 1.1 eV too narrow, and can close."], "caution": "Some of these results are doubtful; see the notes after them.", "values": {"plasma_frequency_eV": null, "rms_fermi_velocity_1e5_m_per_s": null, "resistivity_times_mean_free_path_1e-16_ohm_m2": null}, "structure": {"cell": {"a": 13.254, "b": 6.028, "c": 6.018, "beta": 116.4}, "sites": [["Cu", "4c", 0.2499, 0, 0.2766], ["Hg", "2a", 0, 0.4976, 0], ["Sn", "2b", 0, 0.0284, 0.5], ["Te", "4c", 0.1451, 0.7609, 0.8873], ["Se", "4c", 0.14, 0.2514, 0.3918]], "relaxed_in": "r²SCAN+rVV10", "starting_structure": "a calculated one from the Open Quantum Materials Database"}, "ground_state": {"method": "r²SCAN+rVV10", "program": "dft", "energy_above_hull_meV_per_atom": 23, "magnetic_order": "none"}, "notes_on_the_results": {"notes": ["BoltzTraP2 interpolated the bands from 2018 irreducible k-points. The sums over the Fermi surface are at 300 K, without spin–orbit coupling. The plasma frequency is Drude's, unscreened. All electrons are taken to have one mean free path λ, which isn't calculated. Correlations that make electrons heavier are left out. The figures below failed a check, so they are only a guide, and aren't given as values.", "The plasma frequency is 0.24 eV along b, 0.24 at 11° from c and 0.22 at 11° from the normal to the bc plane, with a root mean square of 0.23. The root-mean-square velocity is 2.65 × 10⁵ m/s.", "The resistivity times λ is 2600 × 10⁻¹⁶ Ω m² at 11° from the normal to the ab plane, 2700 along b and 3300 at 11° from a, with a harmonic mean of 2800. A product of over 999 isn't given as a value, since it is only rough, and the k-mesh's noise can make it far too low.", "With under 0.02 states per eV and atom at the Fermi level the sums are unsure, since the k-meshes may miss or misjudge such small pockets of carriers. The valence and conduction bands overlap by next to nothing, if at all, so the number of carriers depends strongly on the temperature."]}, "run_times": {"this_property": ["r²SCAN+rVV10 single point with band energies, 8 runs (8 atoms, 200 k-points): from 16 s (bands at 95 k-points) to 58 s (bands at 1,009 k-points) on 16 vCPUs (AMD EPYC), summing to 4.4 min.", "BoltzTraP2, band interpolation and Boltzmann transport, 4 runs (8 atoms, 4 bands): from 3 s (95 irreducible k-points) to 20 s (2,018 irreducible k-points) on 4 vCPUs (AMD EPYC), summing to 30 s.", "Together these used 72 vCPU-minutes."]}}